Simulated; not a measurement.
{"formula": "W2IrPt", "space_group": "Pmm2", "property": "electric field gradients and quadrupole couplings", "method": {"name": "r²SCAN", "program": "dft", "known_error": "These runs use's own PAW data, which differ from the ground state's."}, "notes": ["The gradients are for atoms at rest. Vzz is the tensor's principal value of largest size. A coupling is the size of eQVzz/h, for the isotope's tabulated quadrupole moment Q (Stone, IAEA, INDC(NDS)-0833, 2021). A site's number counts its element's sites in the structure's order.", "Spin–orbit coupling is left out, which can move the gradients at and beside W, Ir and Pt. In our tests it moved some heavy elements' by next to nothing, and Bi's in Bi₂Se₃ by over half."], "caution": "Some of these results are doubtful; see the notes after them.", "values": {"sites": {"W1": {"Vzz_1e21_V_per_m2": -7.39, "asymmetry": 0.32}, "W2": {"Vzz_1e21_V_per_m2": -21.8, "asymmetry": 0.48}, "Ir": {"Vzz_1e21_V_per_m2": -3.29, "asymmetry": 0.03, "Vzz_axis": "along b", "isotope": "191Ir", "quadrupole_coupling_size_MHz": 64.9, "highest_NQR_line_MHz": 32.4}, "Pt": {"Vzz_1e21_V_per_m2": 18.6, "asymmetry": 0.16}}}, "structure": {"cell": {"a": 2.755, "b": 4.464, "c": 4.89}, "sites": [["W", "1a", 0, 0, 0], ["W", "1b", 0, 0.5, 0.3366], ["Ir", "1c", 0.5, 0, 0.497], ["Pt", "1d", 0.5, 0.5, 0.8382]], "relaxed_in": "r²SCAN", "starting_structure": "a calculated one from the Alexandria database"}, "ground_state": {"method": "r²SCAN", "program": "dft", "energy_above_hull_meV_per_atom": 0, "magnetic_order": "none"}, "notes_on_the_results": {"notes": ["By Löwdin's projections in the DFT code, Ir's d orbitals hold 7.87 electrons, and dxy + dx²−y² − (dxz + dyz)/2 − dz² is +0.01, with z along the axis of Vzz. These counts move charge from anions to cations, so they compare only between sites with like neighbours, and to about 0.03 electron. A positive imbalance makes Vzz more positive, but uneven p orbitals, which aren't counted, often outweigh it.", "The gradient at Pt is what is left of large parts that cancel.", "The gradient at Ir is less sure than the known error says.", "At W1, W2 and Pt, a coarser mesh of k-points may change the gradient by up to a quarter, or by 0.04 × 10²¹ V/m² where it is small.", "We haven't compared a gradient at W1, W2 and Pt with measurement, so the known error doesn't cover it."]}, "run_times": {"this_property": ["r²SCAN single point with electric field gradients (4 atoms, 16,704 k-points): 76 s on 16 vCPUs (Intel Xeon).", "r²SCAN single point with electric field gradients on a coarser k-mesh as a check (4 atoms, 6,240 k-points): 2.4 min on 4 vCPUs (Intel Xeon).", "r²SCAN single point (4 atoms, 3,520 k-points): 45 s on 4 vCPUs (AMD EPYC).", "Together these used 33 vCPU-minutes."]}}